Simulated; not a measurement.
{"material": "amorphous La₀.₇Ta₀.₃O₁.₈ on 4H-SiC", "family": "amorphous insulators on GaN and silicon carbide", "design": {"channel": "4H-SiC", "host": "La", "guest": "Ta", "share": 0.3, "nitrogen": 0}, "what": "one periodic stack of amorphous La₀.₇Ta₀.₃O₁.₈ and 4H-SiC(0001), with two interfaces", "formula": "La21Ta9C120H24O66Si120", "method": "Quenched from the melt with the learned potential PET-MAD, and partly relaxed in r²SCAN with the channel's inner planes held. The barriers use this stack's line-up, HSE06 edges for the channel, and dielectric-dependent PBE0 edges for the vibrating glass. The channel is two mirrored halves, whose backs are capped with hydrogen and face each other across a gap.", "check_against_measurements": {"summary": "Barriers for holes were compared with 18 photoemission values from three groups, mostly of simple oxides on GaN. A change of insulator within one group's values was 0.63 eV off, against 1.03 eV for predicting no change, but among the metal oxides alone it was hardly better than predicting no change. Barriers for electrons failed the same check (1.6 eV off, no better than no change), and oxynitrides, the interface's own dipole and the other properties are unchecked.", "properties": {"barrier for holes": {"bar": "missed, with an error in a change of 0.63 eV, where 0.5 was allowed and predicting no change gives 1.03", "least_change_taken_as_resolved": "0.65 eV"}}, "failed": {"barrier for electrons": "an error in a change of 1.63 eV, against a bar of 0.50 and 1.60 for predicting no change"}}, "known_limit": "Against 12 measured cases on GaN and SiC, ten of this method's conduction edges were within about 0.8 eV, as often high as low. MgO's was about 3 eV too low, and that of an oxide of Al and Ti 1.5 eV too high. So a change in the barrier for electrons between insulators was no better than predicting none.", "caveats": ["By our own rule, a cell is partly crystallised if its cations' strongest Bragg peak is over half a perfect crystal's. Glassy ones have 0.15 to 0.4 of it, and some lie between.", "The hybrid's gaps of these glasses can miss those of real films by about 2 eV either way. Silica's is 9.9 eV against a measured 8.9 (Afanas'ev and Stesmans, 2000), and MgO's barriers on GaN are 2.3 eV for holes and 0.1 for electrons, against a measured 1.2 and 2.8 (Supardan and colleagues, 2019)."], "quench_ps": 13.8, "partly_crystallised": false, "strongest_bragg_peak_of_the_cations": 0.383, "barriers_ev": {"electrons": 0.277, "holes": 2.256}, "r2scan_gap_at_one_k_point_ev": 1.842, "largest_force_left_ev_angstrom": 0.139, "structure_from_learned_potential": {"lattice_angstrom": [[9.228, 5.328, 0.0], [-9.228, 5.328, 0.0], [0.0, 0.0, 45.754]], "sites_fractional": [["Si", 0.9958, 0.5011, 0.5985], ["Si", 0.1651, 0.8369, 0.6021], ["Si", 0.0008, 0.0074, 0.5993], ["Si", 0.166, 0.3387, 0.5981], ["Si", 0.3384, 0.6738, 0.5995], ["Si", 0.3314, 0.1733, 0.5995], ["Si", 0.4984, 0.5007, 0.5982], ["Si", 0.6719, 0.8334, 0.5986], ["Si", 0.5002, 0.0028, 0.6005], ["Si", 0.6611, 0.3307, 0.598], ["Si", 0.8308, 0.6639, 0.5996], ["Si", 0.8319, 0.1685, 0.597], ["C", 0.1669, 0.6708, 0.5868], ["C", 0.332, 0.0032, 0.5873], ["C", 0.1662, 0.1714, 0.585], ["C", 0.3331, 0.5042, 0.5852], ["C", 0.5044, 0.8383, 0.5858], ["C", 0.497, 0.3345, 0.5846], ["C", 0.6662, 0.6652, 0.5851], ["C", 0.8343, 0.0022, 0.5846], ["C", 0.6642, 0.166, 0.5849], ["C", 0.83, 0.4992, 0.5848], ["C", 0.9988, 0.836, 0.5871], ["C", 0.9995, 0.3364, 0.5847], ["Si", 0.1668, 0.668, 0.5447], ["Si", 0.3329, 0.0003, 0.5449], ["Si", 0.1666, 0.1673, 0.5438], ["Si", 0.3332, 0.5008, 0.5439], ["Si", 0.5008, 0.8345, 0.5443], ["Si", 0.4993, 0.3334, 0.5437], ["Si", 0.6666, 0.6661, 0.5439], ["Si", 0.8335, 0.0001, 0.5436], ["Si", 0.6657, 0.166, 0.5438], ["Si", 0.8327, 0.5, 0.5438], ["Si", 0.0001, 0.8338, 0.5448], ["Si", 0.0001, 0.334, 0.5436], ["C", 0.1667, 0.5, 0.5303], ["C", 0.3333, 0.8333, 0.5303], ["C", 0.1667, 1.0, 0.5303], ["C", 0.3333, 0.3333, 0.5303], ["C", 0.5, 0.6667, 0.5303], ["C", 0.5, 0.1667, 0.5303], ["C", 0.6667, 0.5, 0.5303], ["C", 0.8333, 0.8333, 0.5303], ["C", 0.6667, 1.0, 0.5303], ["C", 0.8333, 0.3333, 0.5303], ["C", 0.0, 0.6667, 0.5303], ["C", 0.0, 0.1667, 0.5303], ["Si", 0.1667, 0.5, 0.4889], ["Si", 0.3333, 0.8333, 0.4889], ["Si", 0.1667, 1.0, 0.4889], ["Si", 0.3333, 0.3333, 0.4889], ["Si", 0.5, 0.6667, 0.4889], ["Si", 0.5, 0.1667, 0.4889], ["Si", 0.6667, 0.5, 0.4889], ["Si", 0.8333, 0.8333, 0.4889], ["Si", 0.6667, 1.0, 0.4889], ["Si", 0.8333, 0.3333, 0.4889], ["Si", 0.0, 0.6667, 0.4889], ["Si", 0.0, 0.1667, 0.4889], ["C", 0.1667, 0.6667, 0.4751], ["C", 0.3333, 0.0, 0.4751], ["C", 0.1667, 0.1667, 0.4751], ["C", 0.3333, 0.5, 0.4751], ["C", 0.5, 0.8333, 0.4751], ["C", 0.5, 0.3333, 0.4751], ["C", 0.6667, 0.6667, 0.4751], ["C", 0.8333, 0.0, 0.4751], ["C", 0.6667, 0.1667, 0.4751], ["C", 0.8333, 0.5, 0.4751], ["C", 0.0, 0.8333, 0.4751], ["C", 0.0, 0.3333, 0.4751], ["Si", 0.1667, 0.6667, 0.4338], ["Si", 0.3333, 0.0, 0.4338], ["Si", 0.1667, 0.1667, 0.4338], ["Si", 0.3333, 0.5, 0.4338], ["Si", 0.5, 0.8333, 0.4338], ["Si", 0.5, 0.3333, 0.4338], ["Si", 0.6667, 0.6667, 0.4338], ["Si", 0.8333, 0.0, 0.4338], ["Si", 0.6667, 0.1667, 0.4338], ["Si", 0.8333, 0.5, 0.4338], ["Si", 0.0, 0.8333, 0.4338], ["Si", 0.0, 0.3333, 0.4338], ["C", 1.0, 0.5, 0.4202], ["C", 0.1667, 0.8333, 0.4202], ["C", 0.0, 0.0, 0.4202], ["C", 0.1667, 0.3333, 0.4202], ["C", 0.3333, 0.6667, 0.4202], ["C", 0.3333, 0.1667, 0.4202], ["C", 0.5, 0.5, 0.4202], ["C", 0.6667, 0.8333, 0.4202], ["C", 0.5, 1.0, 0.4202], ["C", 0.6667, 0.3333, 0.4202], ["C", 0.8333, 0.6667, 0.4202], ["C", 0.8333, 0.1667, 0.4202], ["Si", 1.0, 0.5, 0.3788], ["Si", 0.1667, 0.8333, 0.3788], ["Si", 0.0, 0.0, 0.3788], ["Si", 0.1667, 0.3333, 0.3788], ["Si", 0.3333, 0.6667, 0.3788], ["Si", 0.3333, 0.1667, 0.3788], ["Si", 0.5, 0.5, 0.3788], ["Si", 0.6667, 0.8333, 0.3788], ["Si", 0.5, 1.0, 0.3788], ["Si", 0.6667, 0.3333, 0.3788], ["Si", 0.8333, 0.6667, 0.3788], ["Si", 0.8333, 0.1667, 0.3788], ["C", 0.1667, 0.6667, 0.365], ["C", 0.3333, 0.0, 0.365], ["C", 0.1667, 0.1667, 0.365], ["C", 0.3333, 0.5, 0.365], ["C", 0.5, 0.8333, 0.365], ["C", 0.5, 0.3333, 0.365], ["C", 0.6667, 0.6667, 0.365], ["C", 0.8333, 0.0, 0.365], ["C", 0.6667, 0.1667, 0.365], ["C", 0.8333, 0.5, 0.365], ["C", 0.0, 0.8333, 0.365], ["C", 0.0, 0.3333, 0.365], ["H", 0.1667, 0.6667, 0.3417], ["H", 0.3333, 0.0, 0.3417], ["H", 0.1667, 0.1667, 0.3417], ["H", 0.3333, 0.5, 0.3417], ["H", 0.5, 0.8333, 0.3417], ["H", 0.5, 0.3333, 0.3417], ["H", 0.6667, 0.6667, 0.3417], ["H", 0.8333, 0.0, 0.3417], ["H", 0.6667, 0.1667, 0.3417], ["H", 0.8333, 0.5, 0.3417], ["H", 0.0, 0.8333, 0.3417], ["H", 0.0, 0.3333, 0.3417], ["Si", 0.001, 0.5016, 0.9971], ["Si", 0.1694, 0.8347, 0.9986], ["Si", 0.0016, 0.0056, 0.0004], ["Si", 0.1672, 0.3328, 0.999], ["Si", 0.3391, 0.6649, 0.9993], ["Si", 0.3343, 0.1675, 0.9972], ["Si", 0.5041, 0.5032, 0.9989], ["Si", 0.668, 0.835, 0.0052], ["Si", 0.4997, 0.9958, 0.0008], ["Si", 0.6652, 0.333, 0.9989], ["Si", 0.8362, 0.6758, 0.9985], ["Si", 0.8274, 0.1643, 0.9996], ["C", 0.1693, 0.6664, 0.0123], ["C", 0.3342, 0.0015, 0.013], ["C", 0.17, 0.1688, 0.0135], ["C", 0.335, 0.4984, 0.0135], ["C", 0.4995, 0.8314, 0.0154], ["C", 0.4997, 0.334, 0.0127], ["C", 0.6687, 0.6674, 0.0144], ["C", 0.8345, 0.003, 0.015], ["C", 0.6644, 0.1668, 0.014], ["C", 0.8344, 0.5037, 0.0118], ["C", 0.003, 0.8371, 0.0132], ["C", 0.9985, 0.3333, 0.0123], ["Si", 0.1669, 0.6663, 0.0541], ["Si", 0.3331, 0.0007, 0.0544], ["Si", 0.168, 0.1673, 0.0546], ["Si", 0.3334, 0.4993, 0.0546], ["Si", 0.4997, 0.8328, 0.0559], ["Si", 0.4994, 0.333, 0.0542], ["Si", 0.667, 0.6665, 0.0554], ["Si", 0.8335, 0.0006, 0.0557], ["Si", 0.6663, 0.1672, 0.0549], ["Si", 0.8338, 0.5008, 0.0539], ["Si", 0.0007, 0.8338, 0.0545], ["Si", 0.9998, 0.3338, 0.0541], ["C", 0.1667, 0.5, 0.0687], ["C", 0.3333, 0.8333, 0.0687], ["C", 0.1667, 1.0, 0.0687], ["C", 0.3333, 0.3333, 0.0687], ["C", 0.5, 0.6667, 0.0687], ["C", 0.5, 0.1667, 0.0687], ["C", 0.6667, 0.5, 0.0687], ["C", 0.8333, 0.8333, 0.0687], ["C", 0.6667, 1.0, 0.0687], ["C", 0.8333, 0.3333, 0.0687], ["C", 0.0, 0.6667, 0.0687], ["C", 0.0, 0.1667, 0.0687], ["Si", 0.1667, 0.5, 0.1101], ["Si", 0.3333, 0.8333, 0.1101], ["Si", 0.1667, 1.0, 0.1101], ["Si", 0.3333, 0.3333, 0.1101], ["Si", 0.5, 0.6667, 0.1101], ["Si", 0.5, 0.1667, 0.1101], ["Si", 0.6667, 0.5, 0.1101], ["Si", 0.8333, 0.8333, 0.1101], ["Si", 0.6667, 1.0, 0.1101], ["Si", 0.8333, 0.3333, 0.1101], ["Si", 0.0, 0.6667, 0.1101], ["Si", 0.0, 0.1667, 0.1101], ["C", 0.1667, 0.6667, 0.1238], ["C", 0.3333, 0.0, 0.1238], ["C", 0.1667, 0.1667, 0.1238], ["C", 0.3333, 0.5, 0.1238], ["C", 0.5, 0.8333, 0.1238], ["C", 0.5, 0.3333, 0.1238], ["C", 0.6667, 0.6667, 0.1238], ["C", 0.8333, 0.0, 0.1238], ["C", 0.6667, 0.1667, 0.1238], ["C", 0.8333, 0.5, 0.1238], ["C", 0.0, 0.8333, 0.1238], ["C", 0.0, 0.3333, 0.1238], ["Si", 0.1667, 0.6667, 0.1651], ["Si", 0.3333, 0.0, 0.1651], ["Si", 0.1667, 0.1667, 0.1651], ["Si", 0.3333, 0.5, 0.1651], ["Si", 0.5, 0.8333, 0.1651], ["Si", 0.5, 0.3333, 0.1651], ["Si", 0.6667, 0.6667, 0.1651], ["Si", 0.8333, 0.0, 0.1651], ["Si", 0.6667, 0.1667, 0.1651], ["Si", 0.8333, 0.5, 0.1651], ["Si", 0.0, 0.8333, 0.1651], ["Si", 0.0, 0.3333, 0.1651], ["C", 1.0, 0.5, 0.1787], ["C", 0.1667, 0.8333, 0.1787], ["C", 0.0, 0.0, 0.1787], ["C", 0.1667, 0.3333, 0.1787], ["C", 0.3333, 0.6667, 0.1787], ["C", 0.3333, 0.1667, 0.1787], ["C", 0.5, 0.5, 0.1787], ["C", 0.6667, 0.8333, 0.1787], ["C", 0.5, 1.0, 0.1787], ["C", 0.6667, 0.3333, 0.1787], ["C", 0.8333, 0.6667, 0.1787], ["C", 0.8333, 0.1667, 0.1787], ["Si", 1.0, 0.5, 0.2201], ["Si", 0.1667, 0.8333, 0.2201], ["Si", 0.0, 0.0, 0.2201], ["Si", 0.1667, 0.3333, 0.2201], ["Si", 0.3333, 0.6667, 0.2201], ["Si", 0.3333, 0.1667, 0.2201], ["Si", 0.5, 0.5, 0.2201], ["Si", 0.6667, 0.8333, 0.2201], ["Si", 0.5, 1.0, 0.2201], ["Si", 0.6667, 0.3333, 0.2201], ["Si", 0.8333, 0.6667, 0.2201], ["Si", 0.8333, 0.1667, 0.2201], ["C", 0.1667, 0.6667, 0.2339], ["C", 0.3333, 0.0, 0.2339], ["C", 0.1667, 0.1667, 0.2339], ["C", 0.3333, 0.5, 0.2339], ["C", 0.5, 0.8333, 0.2339], ["C", 0.5, 0.3333, 0.2339], ["C", 0.6667, 0.6667, 0.2339], ["C", 0.8333, 0.0, 0.2339], ["C", 0.6667, 0.1667, 0.2339], ["C", 0.8333, 0.5, 0.2339], ["C", 0.0, 0.8333, 0.2339], ["C", 0.0, 0.3333, 0.2339], ["H", 0.1667, 0.6667, 0.2573], ["H", 0.3333, 0.0, 0.2573], ["H", 0.1667, 0.1667, 0.2573], ["H", 0.3333, 0.5, 0.2573], ["H", 0.5, 0.8333, 0.2573], ["H", 0.5, 0.3333, 0.2573], ["H", 0.6667, 0.6667, 0.2573], ["H", 0.8333, 0.0, 0.2573], ["H", 0.6667, 0.1667, 0.2573], ["H", 0.8333, 0.5, 0.2573], ["H", 0.0, 0.8333, 0.2573], ["H", 0.0, 0.3333, 0.2573], ["Ta", 0.9938, 0.9271, 0.7996], ["O", 0.342, 0.5201, 0.6844], ["O", 0.6491, 0.6144, 0.9018], ["O", 0.5127, 0.8123, 0.845], ["O", 0.4819, 0.4874, 0.6342], ["Ta", 0.1295, 0.5304, 0.7841], ["Ta", 0.3444, 0.3694, 0.6631], ["O", 0.0446, 0.5516, 0.8204], ["O", 0.2701, 0.5139, 0.807], ["O", 0.1753, 0.441, 0.9062], ["La", 0.35, 0.3793, 0.9289], ["Ta", 0.5983, 0.4552, 0.727], ["O", 0.6156, 0.327, 0.8395], ["O", 0.6304, 0.8493, 0.7186], ["O", 0.2343, 0.7, 0.7625], ["O", 0.8286, 0.6537, 0.6355], ["O", 0.8153, 0.4982, 0.8733], ["La", 0.8682, 0.2864, 0.7345], ["O", 0.0044, 0.0281, 0.6352], ["O", 0.9613, 0.3292, 0.685], ["O", 0.7786, 0.2774, 0.909], ["O", 0.4985, 0.9716, 0.966], ["La", 0.2197, 0.6839, 0.9296], ["O", 0.6902, 0.6002, 0.6998], ["La", 0.8142, 0.5202, 0.931], ["O", 0.9838, 0.4961, 0.634], ["Ta", 0.717, 0.941, 0.7547], ["O", 0.479, 0.8439, 0.9079], ["O", 0.146, 0.9706, 0.7069], ["O", 0.5369, 0.3229, 0.895], ["La", 0.0901, 0.9522, 0.9286], ["O", 0.3353, 0.1676, 0.961], ["La", 0.9179, 0.8332, 0.6698], ["O", 0.2003, 0.1751, 0.8991], ["La", 0.3348, 0.1407, 0.8633], ["O", 0.9948, 0.0204, 0.9656], ["O", 0.9933, 0.6546, 0.6955], ["O", 0.4985, 0.0028, 0.6368], ["O", 0.937, 0.4776, 0.7666], ["O", 0.6825, 0.3391, 0.7173], ["La", 0.7912, 0.4917, 0.804], ["O", 0.6851, 0.531, 0.763], ["O", 0.1554, 0.2205, 0.6823], ["O", 0.6443, 0.3157, 0.633], ["O", 0.5209, 0.5197, 0.9636], ["La", 0.6579, 0.8062, 0.9354], ["O", 0.8939, 0.2889, 0.8521], ["La", 0.396, 0.6481, 0.7319], ["O", 0.3004, 0.9197, 0.8435], ["O", 0.1639, 0.8438, 0.6386], ["O", 0.0218, 0.7191, 0.9071], ["O", 0.9722, 0.749, 0.7912], ["La", 0.5238, 0.1191, 0.9307], ["La", 0.1737, 0.2001, 0.7338], ["La", 0.9645, 0.207, 0.9283], ["O", 0.3621, 0.6662, 0.9642], ["O", 0.3398, 0.8106, 0.696], ["O", 0.5456, 0.7665, 0.7708], ["O", 0.3545, 0.6874, 0.6349], ["Ta", 0.9758, 0.1851, 0.6619], ["La", 0.5702, 0.8706, 0.6675], ["O", 0.001, 0.5069, 0.961], ["O", 0.8319, 0.6967, 0.963], ["O", 0.5695, 0.0893, 0.8708], ["O", 0.8064, 0.1442, 0.9646], ["La", 0.3355, 0.0327, 0.6709], ["O", 0.7167, 0.6258, 0.8356], ["La", 0.1654, 0.4489, 0.8581], ["La", 0.0895, 0.7795, 0.7366], ["O", 0.164, 0.3404, 0.6348], ["La", 0.5324, 0.6624, 0.8146], ["O", 0.4423, 0.3092, 0.6888], ["O", 0.6734, 0.0839, 0.759], ["O", 0.1683, 0.33, 0.9634], ["O", 0.6599, 0.327, 0.9633], ["La", 0.1675, 0.606, 0.6679], ["La", 0.0575, 0.7403, 0.8581], ["O", 0.171, 0.8356, 0.9631], ["O", 0.3244, 0.1898, 0.6356], ["Ta", 0.6158, 0.4976, 0.8691], ["O", 0.8408, 0.1721, 0.6328], ["O", 0.0628, 0.971, 0.8373], ["O", 0.8495, 0.0183, 0.6812], ["O", 0.1266, 0.3979, 0.7536], ["O", 0.4115, 0.4237, 0.7389], ["O", 0.311, 0.9728, 0.8996], ["O", 0.6913, 0.8279, 0.6338], ["Ta", 0.4204, 0.8776, 0.8699], ["Ta", 0.7364, 0.2839, 0.8691], ["O", 0.1355, 0.0376, 0.7726], ["O", 0.4296, 0.4591, 0.8562], ["O", 0.8553, 0.964, 0.9145], ["O", 0.9109, 0.0792, 0.7412], ["O", 0.2354, 0.6848, 0.8735], ["La", 0.7853, 0.4482, 0.6679], ["O", 0.8126, 0.9123, 0.7916]]}, "structure_after_r2scan": {"lattice_angstrom": [[9.228, 5.328, 0.0], [-9.228, 5.328, 0.0], [0.0, 0.0, 45.754]], "sites_fractional": [["Si", 0.9964, 0.5006, 0.5982], ["Si", 0.1667, 0.8378, 0.6019], ["Si", 0.9989, 0.0071, 0.5989], ["Si", 0.1654, 0.3376, 0.5977], ["Si", 0.3371, 0.6714, 0.599], ["Si", 0.3306, 0.1716, 0.5986], ["Si", 0.4979, 0.4997, 0.598], ["Si", 0.6707, 0.833, 0.5981], ["Si", 0.5035, 0.9989, 0.6004], ["Si", 0.6591, 0.328, 0.5986], ["Si", 0.8307, 0.6633, 0.6002], ["Si", 0.832, 0.1688, 0.5966], ["C", 0.1669, 0.6706, 0.5866], ["C", 0.3346, 0.0029, 0.5874], ["C", 0.1653, 0.1701, 0.5847], ["C", 0.3327, 0.5027, 0.585], ["C", 0.503, 0.8349, 0.5852], ["C", 0.4971, 0.3339, 0.5845], ["C", 0.6663, 0.6644, 0.5853], ["C", 0.8333, 0.0022, 0.5843], ["C", 0.6643, 0.1653, 0.5848], ["C", 0.8288, 0.4978, 0.5853], ["C", 0.9988, 0.8358, 0.5873], ["C", 0.9998, 0.3361, 0.5844], ["Si", 0.1668, 0.6679, 0.5446], ["Si", 0.3336, 0.0002, 0.5449], ["Si", 0.1663, 0.1672, 0.5437], ["Si", 0.3331, 0.5005, 0.5438], ["Si", 0.5006, 0.8338, 0.5441], ["Si", 0.4995, 0.3334, 0.5437], ["Si", 0.6666, 0.6657, 0.544], ["Si", 0.8333, 0.0001, 0.5435], ["Si", 0.6657, 0.1659, 0.5438], ["Si", 0.8321, 0.4995, 0.5441], ["Si", 0.9998, 0.8336, 0.5449], ["Si", 0.0002, 0.334, 0.5435], ["C", 0.1667, 0.5, 0.5303], ["C", 0.3333, 0.8333, 0.5303], ["C", 0.1667, 1.0, 0.5303], ["C", 0.3333, 0.3333, 0.5303], ["C", 0.5, 0.6667, 0.5303], ["C", 0.5, 0.1667, 0.5303], ["C", 0.6667, 0.5, 0.5303], ["C", 0.8333, 0.8333, 0.5303], ["C", 0.6667, 1.0, 0.5303], ["C", 0.8333, 0.3333, 0.5303], ["C", 0.0, 0.6667, 0.5303], ["C", 0.0, 0.1667, 0.5303], ["Si", 0.1667, 0.5, 0.4889], ["Si", 0.3333, 0.8333, 0.4889], ["Si", 0.1667, 1.0, 0.4889], ["Si", 0.3333, 0.3333, 0.4889], ["Si", 0.5, 0.6667, 0.4889], ["Si", 0.5, 0.1667, 0.4889], ["Si", 0.6667, 0.5, 0.4889], ["Si", 0.8333, 0.8333, 0.4889], ["Si", 0.6667, 1.0, 0.4889], ["Si", 0.8333, 0.3333, 0.4889], ["Si", 0.0, 0.6667, 0.4889], ["Si", 0.0, 0.1667, 0.4889], ["C", 0.1667, 0.6667, 0.4751], ["C", 0.3333, 0.0, 0.4751], ["C", 0.1667, 0.1667, 0.4751], ["C", 0.3333, 0.5, 0.4751], ["C", 0.5, 0.8333, 0.4751], ["C", 0.5, 0.3333, 0.4751], ["C", 0.6667, 0.6667, 0.4751], ["C", 0.8333, 0.0, 0.4751], ["C", 0.6667, 0.1667, 0.4751], ["C", 0.8333, 0.5, 0.4751], ["C", 0.0, 0.8333, 0.4751], ["C", 0.0, 0.3333, 0.4751], ["Si", 0.1667, 0.6667, 0.4338], ["Si", 0.3333, 0.0, 0.4338], ["Si", 0.1667, 0.1667, 0.4338], ["Si", 0.3333, 0.5, 0.4338], ["Si", 0.5, 0.8333, 0.4338], ["Si", 0.5, 0.3333, 0.4338], ["Si", 0.6667, 0.6667, 0.4338], ["Si", 0.8333, 0.0, 0.4338], ["Si", 0.6667, 0.1667, 0.4338], ["Si", 0.8333, 0.5, 0.4338], ["Si", 0.0, 0.8333, 0.4338], ["Si", 0.0, 0.3333, 0.4338], ["C", 1.0, 0.5, 0.4202], ["C", 0.1667, 0.8333, 0.4202], ["C", 0.0, 0.0, 0.4202], ["C", 0.1667, 0.3333, 0.4202], ["C", 0.3333, 0.6667, 0.4202], ["C", 0.3333, 0.1667, 0.4202], ["C", 0.5, 0.5, 0.4202], ["C", 0.6667, 0.8333, 0.4202], ["C", 0.5, 1.0, 0.4202], ["C", 0.6667, 0.3333, 0.4202], ["C", 0.8333, 0.6667, 0.4202], ["C", 0.8333, 0.1667, 0.4202], ["Si", 1.0, 0.5, 0.3788], ["Si", 0.1667, 0.8333, 0.3788], ["Si", 0.0, 0.0, 0.3788], ["Si", 0.1667, 0.3333, 0.3788], ["Si", 0.3333, 0.6667, 0.3788], ["Si", 0.3333, 0.1667, 0.3788], ["Si", 0.5, 0.5, 0.3788], ["Si", 0.6667, 0.8333, 0.3788], ["Si", 0.5, 1.0, 0.3788], ["Si", 0.6667, 0.3333, 0.3788], ["Si", 0.8333, 0.6667, 0.3788], ["Si", 0.8333, 0.1667, 0.3788], ["C", 0.1667, 0.6667, 0.365], ["C", 0.3333, 0.0, 0.365], ["C", 0.1667, 0.1667, 0.365], ["C", 0.3333, 0.5, 0.365], ["C", 0.5, 0.8333, 0.365], ["C", 0.5, 0.3333, 0.365], ["C", 0.6667, 0.6667, 0.365], ["C", 0.8333, 0.0, 0.365], ["C", 0.6667, 0.1667, 0.365], ["C", 0.8333, 0.5, 0.365], ["C", 0.0, 0.8333, 0.365], ["C", 0.0, 0.3333, 0.365], ["H", 0.1667, 0.6667, 0.3417], ["H", 0.3333, 0.0, 0.3417], ["H", 0.1667, 0.1667, 0.3417], ["H", 0.3333, 0.5, 0.3417], ["H", 0.5, 0.8333, 0.3417], ["H", 0.5, 0.3333, 0.3417], ["H", 0.6667, 0.6667, 0.3417], ["H", 0.8333, 0.0, 0.3417], ["H", 0.6667, 0.1667, 0.3417], ["H", 0.8333, 0.5, 0.3417], ["H", 0.0, 0.8333, 0.3417], ["H", 0.0, 0.3333, 0.3417], ["Si", 0.9993, 0.4981, 0.9976], ["Si", 0.1701, 0.8315, 0.9985], ["Si", 0.0032, 0.0026, 0.0002], ["Si", 0.1658, 0.3297, 0.9993], ["Si", 0.3373, 0.6616, 0.9996], ["Si", 0.3338, 0.1642, 0.998], ["Si", 0.4999, 0.4981, 0.9989], ["Si", 0.6678, 0.8339, 0.01], ["Si", 0.5018, 0.995, 0.0016], ["Si", 0.6629, 0.3285, 0.9993], ["Si", 0.8368, 0.6719, 0.9981], ["Si", 0.8284, 0.1646, 0.0004], ["C", 0.1685, 0.6639, 0.0124], ["C", 0.3346, 0.9985, 0.0131], ["C", 0.1692, 0.1661, 0.0137], ["C", 0.3336, 0.4958, 0.0136], ["C", 0.4989, 0.8287, 0.0158], ["C", 0.499, 0.3319, 0.013], ["C", 0.6678, 0.6656, 0.0134], ["C", 0.8353, 0.0009, 0.0148], ["C", 0.6649, 0.1652, 0.0146], ["C", 0.8326, 0.5005, 0.0118], ["C", 0.0029, 0.834, 0.0129], ["C", 0.9989, 0.3319, 0.0128], ["Si", 0.1665, 0.6655, 0.0541], ["Si", 0.3332, 0.0004, 0.0544], ["Si", 0.1681, 0.1667, 0.0546], ["Si", 0.3326, 0.4983, 0.0546], ["Si", 0.4987, 0.8323, 0.0566], ["Si", 0.4987, 0.3324, 0.0543], ["Si", 0.6667, 0.6654, 0.0558], ["Si", 0.8345, 0.0011, 0.0562], ["Si", 0.6663, 0.1673, 0.0552], ["Si", 0.8337, 0.5003, 0.0539], ["Si", 0.0012, 0.8332, 0.0543], ["Si", 0.9999, 0.3338, 0.0543], ["C", 0.1667, 0.5, 0.0687], ["C", 0.3333, 0.8333, 0.0687], ["C", 0.1667, 1.0, 0.0687], ["C", 0.3333, 0.3333, 0.0687], ["C", 0.5, 0.6667, 0.0687], ["C", 0.5, 0.1667, 0.0687], ["C", 0.6667, 0.5, 0.0687], ["C", 0.8333, 0.8333, 0.0687], ["C", 0.6667, 1.0, 0.0687], ["C", 0.8333, 0.3333, 0.0687], ["C", 0.0, 0.6667, 0.0687], ["C", 0.0, 0.1667, 0.0687], ["Si", 0.1667, 0.5, 0.1101], ["Si", 0.3333, 0.8333, 0.1101], ["Si", 0.1667, 1.0, 0.1101], ["Si", 0.3333, 0.3333, 0.1101], ["Si", 0.5, 0.6667, 0.1101], ["Si", 0.5, 0.1667, 0.1101], ["Si", 0.6667, 0.5, 0.1101], ["Si", 0.8333, 0.8333, 0.1101], ["Si", 0.6667, 1.0, 0.1101], ["Si", 0.8333, 0.3333, 0.1101], ["Si", 0.0, 0.6667, 0.1101], ["Si", 0.0, 0.1667, 0.1101], ["C", 0.1667, 0.6667, 0.1238], ["C", 0.3333, 0.0, 0.1238], ["C", 0.1667, 0.1667, 0.1238], ["C", 0.3333, 0.5, 0.1238], ["C", 0.5, 0.8333, 0.1238], ["C", 0.5, 0.3333, 0.1238], ["C", 0.6667, 0.6667, 0.1238], ["C", 0.8333, 0.0, 0.1238], ["C", 0.6667, 0.1667, 0.1238], ["C", 0.8333, 0.5, 0.1238], ["C", 0.0, 0.8333, 0.1238], ["C", 0.0, 0.3333, 0.1238], ["Si", 0.1667, 0.6667, 0.1651], ["Si", 0.3333, 0.0, 0.1651], ["Si", 0.1667, 0.1667, 0.1651], ["Si", 0.3333, 0.5, 0.1651], ["Si", 0.5, 0.8333, 0.1651], ["Si", 0.5, 0.3333, 0.1651], ["Si", 0.6667, 0.6667, 0.1651], ["Si", 0.8333, 0.0, 0.1651], ["Si", 0.6667, 0.1667, 0.1651], ["Si", 0.8333, 0.5, 0.1651], ["Si", 0.0, 0.8333, 0.1651], ["Si", 0.0, 0.3333, 0.1651], ["C", 1.0, 0.5, 0.1787], ["C", 0.1667, 0.8333, 0.1787], ["C", 0.0, 0.0, 0.1787], ["C", 0.1667, 0.3333, 0.1787], ["C", 0.3333, 0.6667, 0.1787], ["C", 0.3333, 0.1667, 0.1787], ["C", 0.5, 0.5, 0.1787], ["C", 0.6667, 0.8333, 0.1787], ["C", 0.5, 1.0, 0.1787], ["C", 0.6667, 0.3333, 0.1787], ["C", 0.8333, 0.6667, 0.1787], ["C", 0.8333, 0.1667, 0.1787], ["Si", 1.0, 0.5, 0.2201], ["Si", 0.1667, 0.8333, 0.2201], ["Si", 0.0, 0.0, 0.2201], ["Si", 0.1667, 0.3333, 0.2201], ["Si", 0.3333, 0.6667, 0.2201], ["Si", 0.3333, 0.1667, 0.2201], ["Si", 0.5, 0.5, 0.2201], ["Si", 0.6667, 0.8333, 0.2201], ["Si", 0.5, 1.0, 0.2201], ["Si", 0.6667, 0.3333, 0.2201], ["Si", 0.8333, 0.6667, 0.2201], ["Si", 0.8333, 0.1667, 0.2201], ["C", 0.1667, 0.6667, 0.2339], ["C", 0.3333, 0.0, 0.2339], ["C", 0.1667, 0.1667, 0.2339], ["C", 0.3333, 0.5, 0.2339], ["C", 0.5, 0.8333, 0.2339], ["C", 0.5, 0.3333, 0.2339], ["C", 0.6667, 0.6667, 0.2339], ["C", 0.8333, 0.0, 0.2339], ["C", 0.6667, 0.1667, 0.2339], ["C", 0.8333, 0.5, 0.2339], ["C", 0.0, 0.8333, 0.2339], ["C", 0.0, 0.3333, 0.2339], ["H", 0.1667, 0.6667, 0.2573], ["H", 0.3333, 0.0, 0.2573], ["H", 0.1667, 0.1667, 0.2573], ["H", 0.3333, 0.5, 0.2573], ["H", 0.5, 0.8333, 0.2573], ["H", 0.5, 0.3333, 0.2573], ["H", 0.6667, 0.6667, 0.2573], ["H", 0.8333, 0.0, 0.2573], ["H", 0.6667, 0.1667, 0.2573], ["H", 0.8333, 0.5, 0.2573], ["H", 0.0, 0.8333, 0.2573], ["H", 0.0, 0.3333, 0.2573], ["Ta", 0.989, 0.8828, 0.7976], ["O", 0.3512, 0.5166, 0.6838], ["O", 0.6288, 0.5801, 0.9015], ["O", 0.5075, 0.7902, 0.8454], ["O", 0.4795, 0.4842, 0.6341], ["Ta", 0.1091, 0.4689, 0.7848], ["Ta", 0.3355, 0.3589, 0.6615], ["O", 0.0436, 0.5157, 0.8213], ["O", 0.2471, 0.4452, 0.8066], ["O", 0.1613, 0.4132, 0.907], ["La", 0.341, 0.3512, 0.9295], ["Ta", 0.5793, 0.3817, 0.7254], ["O", 0.594, 0.287, 0.8417], ["O", 0.6278, 0.787, 0.7177], ["O", 0.2097, 0.6421, 0.7643], ["O", 0.8323, 0.6539, 0.6362], ["O", 0.7969, 0.4647, 0.8734], ["La", 0.8411, 0.2292, 0.7332], ["O", 0.0012, 0.0307, 0.6348], ["O", 0.9546, 0.3249, 0.6848], ["O", 0.7661, 0.2514, 0.9109], ["O", 0.5065, 0.9667, 0.9672], ["La", 0.2063, 0.6575, 0.9296], ["O", 0.6923, 0.5431, 0.7044], ["La", 0.8026, 0.4969, 0.9311], ["O", 0.9875, 0.4965, 0.6338], ["Ta", 0.7068, 0.8878, 0.7529], ["O", 0.4626, 0.8104, 0.9085], ["O", 0.1824, 0.9784, 0.7017], ["O", 0.5184, 0.2889, 0.8967], ["La", 0.0662, 0.9156, 0.9284], ["O", 0.3358, 0.1619, 0.9618], ["La", 0.9683, 0.8427, 0.668], ["O", 0.1813, 0.1431, 0.9001], ["La", 0.3151, 0.1084, 0.8634], ["O", 0.9985, 0.0158, 0.9653], ["O", 0.0104, 0.6603, 0.6938], ["O", 0.5087, 0.99, 0.6366], ["O", 0.9032, 0.3561, 0.7759], ["O", 0.6398, 0.2541, 0.708], ["La", 0.7773, 0.4379, 0.8062], ["O", 0.6705, 0.4129, 0.7614], ["O", 0.147, 0.2156, 0.6821], ["O", 0.6359, 0.3074, 0.6337], ["O", 0.5142, 0.5114, 0.9634], ["La", 0.6331, 0.7663, 0.9343], ["O", 0.8783, 0.2543, 0.8536], ["La", 0.3789, 0.5867, 0.7345], ["O", 0.2922, 0.8913, 0.8435], ["O", 0.1688, 0.8503, 0.6384], ["O", 0.0082, 0.6877, 0.9062], ["O", 0.9534, 0.697, 0.7993], ["La", 0.5045, 0.0966, 0.9316], ["La", 0.1631, 0.1641, 0.7328], ["La", 0.9557, 0.1796, 0.9292], ["O", 0.3621, 0.6652, 0.9646], ["O", 0.3322, 0.7769, 0.702], ["O", 0.5402, 0.7129, 0.7709], ["O", 0.3502, 0.6805, 0.6347], ["Ta", 0.9653, 0.1764, 0.6619], ["La", 0.5602, 0.8264, 0.6694], ["O", 0.9961, 0.5008, 0.9616], ["O", 0.8309, 0.687, 0.9624], ["O", 0.5585, 0.0567, 0.8728], ["O", 0.8114, 0.1457, 0.9657], ["La", 0.3856, 0.0625, 0.6676], ["O", 0.6842, 0.5782, 0.8348], ["La", 0.1476, 0.4084, 0.8592], ["La", 0.1607, 0.7938, 0.7317], ["O", 0.164, 0.3409, 0.6347], ["La", 0.5071, 0.6236, 0.8171], ["O", 0.4288, 0.2931, 0.6874], ["O", 0.6449, 0.0179, 0.7543], ["O", 0.1657, 0.3243, 0.9637], ["O", 0.6518, 0.3146, 0.9637], ["La", 0.167, 0.5889, 0.6681], ["La", 0.0523, 0.708, 0.8561], ["O", 0.173, 0.8288, 0.9629], ["O", 0.321, 0.1871, 0.6348], ["Ta", 0.5958, 0.4588, 0.8691], ["O", 0.8401, 0.1756, 0.6324], ["O", 0.0658, 0.9531, 0.8339], ["O", 0.8388, 0.0162, 0.6823], ["O", 0.1256, 0.3631, 0.7493], ["O", 0.4036, 0.3726, 0.7402], ["O", 0.2942, 0.9391, 0.8995], ["O", 0.6881, 0.8287, 0.6332], ["Ta", 0.4089, 0.8482, 0.8703], ["Ta", 0.7226, 0.2504, 0.8711], ["O", 0.1216, 0.9666, 0.7665], ["O", 0.4059, 0.4161, 0.8575], ["O", 0.8359, 0.9303, 0.9163], ["O", 0.9008, 0.0393, 0.7411], ["O", 0.2266, 0.6532, 0.873], ["La", 0.7919, 0.4417, 0.6676], ["O", 0.8095, 0.8688, 0.7894]]}, "definitions": "The barrier for holes is the channel's valence edge less the insulator's, and that for electrons is the insulator's conduction edge less the channel's. By our own rule, the glass's valence edge passes over one filled level for every 20 anions, which in oxides usually puts it 0.2 to 0.7 eV under the highest, and with nitrogen can put it further. Its conduction edge passes over up to as many empty levels that are spread over fewer than ten atoms.", "run_times": ["r²SCAN and HSE06 on the channel's crystal (8 atoms): 8 s on 16 vCPUs (Intel Xeon).", "melt, quench and vibrations of the glass with PET-MAD, 6 runs (95 atoms): 2,157 to 3,503 s each on 4 vCPUs (AMD EPYC).", "r²SCAN relaxation of the glass in the DFT code, 6 runs (95 atoms): 153 to 1,189 s each on 16 vCPUs (AMD EPYC, Intel Xeon).", "levels of the glass in the DFT code, once with HSE06 and twice with dielectric-dependent PBE0, 6 runs (95 atoms): 379 to 467 s each on 16 vCPUs (AMD EPYC, Intel Xeon).", "melt and quench of the insulator on the channel with PET-MAD, 10 runs (264 atoms): 1,198 to 1,435 s each on 16 vCPUs (AMD EPYC).", "r²SCAN relaxation of the stack in the DFT code, 10 runs (360 atoms): 215 to 1,100 s each on 16 vCPUs (AMD EPYC, Intel Xeon)."]}